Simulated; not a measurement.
{"formula": "HfCuGe2", "space_group": "P4/nmm", "property": "surface energy and work function", "of": {"face": "(0 0 1)", "terminations": ["2 Ge, with Hf at 2.16 Å beneath it as cut", "Hf, with Ge at 0.80 Å beneath it as cut"]}, "method": {"name": "r²SCAN on a slab", "program": "dft", "known_error": "In our r²SCAN tests, work functions were 0.2 eV too low on average and up to 0.7 (37 faces of 16 crystals), and five elements' mean surface energies within 21% of measurement; compounds' are untested."}, "notes": ["The surface stress is rough: in our test on one face of a metal, it went from 0.8 to 1.9 N/m with the mesh and the thickness.", "The cut breaks 28.2 Hf–Ge (2.87 Å) bonds per nm², for the two new faces together.", "The slab's two sides differ, so its energy and stress are their means, and any pair of numbers is in the order of the terminations.", "The slab is bare and stoichiometric. A learned potential (PET-OMat) chose its cut and starting positions, from which r²SCAN relaxed it, with its middle held. A reconstruction may have been missed, and no other thickness was tried.", "The values leave out spin–orbit coupling."], "structure": {"origin_choice": 2, "cell": {"a": 3.766, "c": 9.101}, "sites": [["Hf", "2c", 0.25, 0.25, 0.2627], ["Cu", "2a", 0.75, 0.25, 0], ["Ge", "2b", 0.75, 0.25, 0.5], ["Ge", "2c", 0.25, 0.25, 0.8258]], "relaxed_in": "r²SCAN", "starting_structure": "a calculated one from the Materials Project", "slab": {"atoms": 16, "thickness_A": 18.2, "surface_cell": {"a": 3.77, "b": 3.77, "gamma": 90.0}}}, "values": {"mean_surface_energy_J_per_m2": 1.78, "work_function_eV": [5.1, 3.39], "mean_tensile_surface_stress_averaged_over_directions_N_per_m": -0.1, "outer_atoms_move_out_from_slab_middle_A": [{"Ge": 0.01}, {"Hf": -0.32}]}, "ground_state": {"method": "r²SCAN", "program": "dft", "energy_above_hull_meV_per_atom": 0, "magnetic_order": "none"}, "notes_on_the_results": {"notes": ["Another cut of this face gives 1.52 J/m²."]}, "run_times": {"this_property": ["The learned potential PET-OMat, first guess at the structure, which DFT may not use (8 atoms): 9 s on 4 vCPUs (Intel Xeon).", "The learned potential PET-OMat, screening and relaxations of candidate slabs, 3 runs (at most 112 atoms): from 20 s (1 face) to 2.0 min (12 faces) on 16 vCPUs, summing to 2.9 min.", "r²SCAN relaxation in a fixed cell, 4 runs (cell with vacuum): from 24 s (16 atoms, 100 k-points, 5 steps) to 85 s (40 atoms, 28 k-points, 5 steps) on 16 vCPUs (AMD EPYC), summing to 3.3 min.", "r²SCAN single point, 5 runs: from 19 s (16 atoms, 225 k-points, cell with vacuum) to 83 s (40 atoms, 66 k-points, cell with vacuum) on 16 vCPUs (AMD EPYC), summing to 3.9 min.", "r²SCAN single point, 3 runs (8 atoms): from 30 s (1,800 k-points) to 97 s (1,914 k-points) on 4 vCPUs (AMD EPYC), summing to 2.9 min.", "Together these used 2.9 vCPU-hours.", "These runs were for 4 cuts of its faces together."]}}